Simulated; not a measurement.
{"formula": "NdFeO3", "space_group": "Pnma", "property": "phonon spectrum", "method": {"name": "harmonic phonons by finite displacements in r²SCAN+U", "program": "Our DFT code for the forces and phonopy 4.13 for the interpolation, with our own scripts for the force constants and sums", "known_error": "In our tests of r²SCAN on magnetic insulators, mostly with a U, the highest optical frequency at Γ, without any longitudinal shift, was typically 1% from the measured one and at worst 35% (17 crystals), and the entropy, which lacks the spins' part, up to 22% too low (4)."}, "notes": ["The force constants are from frozen waves at 8 distinct wavevectors, on a superlattice that is at least 10 Å across.", "The LO–TO splitting is from Born charges and ε∞ found by perturbation theory in our DFT code with PBEsol+U, on the crystal as relaxed in PBEsol+U, with a U of 3.5 eV on Fe, so the longitudinal modes and the highest frequency are less sure than the rest.", "The sums over the modes are given whether or not the crystal survives to each temperature, and leave out anharmonicity, thermal expansion and the spins' part.", "The sums also lack the part of the 4f electrons that are held in the core.", "An instability between the calculated wavevectors could be missed, as could a weak one to a uniform strain.", "The Debye temperature is that of a Debye spectrum with the same mean frequency, and can lie far from the usual one, which rests on the sound waves.", "The dispersion's lines are in the reciprocal axes of the conventional cell, and run from Γ up to the wave that doubles the primitive cell. A point with * is interpolated, which is least sure for the lowest branches, and can make a real mode imaginary. At ζ = 0 the longitudinal modes have their shift for that direction.", "Wavevectors q are in the reciprocal axes of the conventional cell.", "Our tests of these vibrations against measurement had no crystal with a partly filled 4f shell in the core.", "The remaining notes are on the crystal's structure and ground state.", "Nd is calculated as trivalent, with its 4f electrons held in the core, so their moment and levels are left out. Its PAW file is pslibrary's, regenerated with an added f projector that was set by agreement with VASP.", "In our tests on oxides, the gap in r²SCAN with a U missed measured ones by 0.5 eV on average, and was about as often too wide as too narrow.", "r²SCAN+U can choose the wrong magnetic order, or give one to a crystal that really has none."], "structure": {"cell": {"a": 5.62, "b": 7.786, "c": 5.458}, "sites": [["Nd", "4c", 0.0526, 0.25, 0.4872], ["Fe", "4a", 0, 0, 0], ["O", "4c", 0.4758, 0.25, 0.5879], ["O", "8d", 0.2065, 0.5468, 0.7064]], "relaxed_in": "r²SCAN+U (U = 2.5 eV on Fe)", "starting_structure": "a measured one from the Crystallography Open Database"}, "values": {"has_imaginary_modes": false, "highest_frequency_cm-1": 659, "optical_frequencies_at_gamma_cm-1": [90, 105, 110, 111, 115, 141, 142, 157, 164, 169, 170, 176, 177, 188, 203, 214, 232, 242, 252, 256, 258, 274, 278, 284, 301, 305, 308, 310, 318, 322, 324, 333, 339, 344, 351, 352, 358, 371, 410, 420, 424, 425, 446, 449, 452, 462, 495, 499, 510, 511, 518, 522, 530, 543, 600, 629, 659], "frequencies_at_zone_boundary_cm-1": {"q = (1/2, 0, 1/2)": [65, 65, 94, 94, 98, 98, 108, 108, 110, 110, 153, 153, 169, 169, 184, 184, 203, 203, 239, 239, 249, 249, 254, 254, 281, 281, 287, 287, 307, 307, 317, 317, 323, 323, 367, 367, 373, 373, 384, 384, 394, 394, 401, 401, 428, 428, 481, 481, 509, 509, 510, 510, 526, 526, 534, 534, 597, 597, 633, 633], "q = (0, 1/2, 0)": [72, 72, 75, 75, 110, 110, 119, 119, 134, 134, 136, 136, 176, 176, 177, 177, 220, 220, 229, 229, 242, 242, 252, 252, 285, 285, 291, 291, 298, 298, 316, 316, 328, 328, 337, 337, 353, 353, 358, 358, 416, 416, 440, 440, 442, 442, 455, 455, 490, 490, 496, 496, 511, 511, 530, 530, 619, 619, 651, 651], "q = (1/2, 1/2, 0)": [80, 80, 80, 80, 100, 100, 100, 100, 127, 127, 127, 127, 210, 210, 210, 210, 227, 227, 227, 227, 247, 247, 247, 247, 274, 274, 274, 274, 301, 301, 301, 301, 333, 333, 333, 333, 382, 382, 382, 382, 407, 407, 407, 407, 474, 474, 474, 474, 485, 485, 485, 485, 506, 506, 506, 506, 646, 646, 646, 646], "q = (0, 0, 1/2)": [81, 81, 88, 88, 91, 91, 116, 116, 117, 117, 140, 140, 178, 178, 210, 210, 211, 211, 230, 230, 249, 249, 257, 257, 263, 263, 285, 285, 297, 297, 316, 316, 325, 325, 347, 347, 351, 351, 397, 397, 398, 398, 399, 399, 448, 448, 460, 460, 475, 475, 518, 518, 520, 520, 528, 528, 630, 630, 649, 649], "q = (1/2, 0, 0)": [82, 82, 93, 93, 100, 100, 115, 115, 119, 119, 129, 129, 173, 173, 220, 220, 220, 220, 223, 223, 253, 253, 253, 253, 271, 271, 280, 280, 305, 305, 312, 312, 333, 333, 348, 348, 348, 348, 397, 397, 399, 399, 419, 419, 454, 454, 468, 468, 491, 491, 497, 497, 517, 517, 521, 521, 627, 627, 644, 644], "q = (0, 1/2, 1/2)": [83, 83, 93, 93, 97, 97, 108, 108, 115, 115, 124, 124, 202, 202, 211, 211, 228, 228, 229, 229, 245, 245, 245, 245, 268, 268, 274, 274, 296, 296, 314, 314, 322, 322, 337, 337, 367, 367, 380, 380, 400, 400, 402, 402, 460, 460, 473, 473, 480, 480, 484, 484, 516, 516, 531, 531, 645, 645, 650, 650], "q = (1/2, 1/2, 1/2)": [83, 83, 83, 83, 100, 100, 100, 100, 125, 125, 125, 125, 190, 190, 190, 190, 234, 234, 234, 234, 242, 242, 242, 242, 281, 281, 281, 281, 311, 311, 311, 311, 346, 346, 346, 346, 371, 371, 371, 371, 399, 399, 399, 399, 464, 464, 464, 464, 502, 502, 502, 502, 521, 521, 521, 521, 629, 629, 629, 629]}, "dispersion_cm-1": {"(ζ, 0, 0)": {"ζ = 0": [0, 0, 0, 90, 105, 111, 111, 115, 141, 142, 157, 164, 169, 170, 176, 177, 194, 203, 214, 232, 252, 253, 256, 258, 274, 278, 292, 305, 308, 310, 318, 322, 324, 333, 339, 344, 351, 352, 358, 371, 397, 420, 424, 425, 446, 449, 452, 462, 468, 495, 499, 510, 518, 520, 530, 543, 600, 607, 629, 659], "ζ = 1/4*": [48, 56, 71, 95, 101, 112, 115, 117, 129, 131, 138, 139, 173, 175, 192, 193, 204, 206, 229, 231, 245, 255, 258, 258, 277, 280, 287, 289, 303, 305, 318, 325, 328, 331, 341, 347, 349, 353, 356, 390, 391, 426, 427, 428, 436, 439, 466, 474, 482, 483, 496, 512, 516, 518, 528, 529, 615, 617, 631, 657], "ζ = 1/2": [82, 82, 93, 93, 100, 100, 115, 115, 119, 119, 129, 129, 173, 173, 220, 220, 220, 220, 223, 223, 253, 253, 253, 253, 271, 271, 280, 280, 305, 305, 312, 312, 333, 333, 348, 348, 348, 348, 397, 397, 399, 399, 419, 419, 454, 454, 468, 468, 491, 491, 497, 497, 517, 517, 521, 521, 627, 627, 644, 644]}, "(0, ζ, 0)": {"ζ = 0": [0, 0, 0, 90, 105, 110, 111, 115, 141, 142, 157, 164, 169, 170, 177, 188, 195, 203, 214, 232, 242, 252, 256, 258, 278, 284, 301, 301, 307, 308, 310, 318, 322, 324, 339, 344, 351, 352, 358, 371, 410, 420, 424, 425, 446, 449, 452, 462, 464, 495, 500, 510, 511, 518, 522, 543, 600, 615, 629, 659], "ζ = 1/4*": [39, 41, 67, 91, 98, 108, 111, 119, 134, 137, 150, 155, 171, 173, 176, 185, 204, 216, 218, 231, 238, 245, 255, 268, 268, 286, 297, 298, 305, 307, 309, 317, 322, 325, 341, 343, 347, 352, 356, 369, 413, 419, 428, 433, 440, 447, 453, 468, 478, 483, 504, 505, 508, 518, 520, 540, 609, 618, 638, 658], "ζ = 1/2": [72, 72, 75, 75, 110, 110, 119, 119, 134, 134, 136, 136, 176, 176, 177, 177, 220, 220, 229, 229, 242, 242, 252, 252, 285, 285, 291, 291, 298, 298, 316, 316, 328, 328, 337, 337, 353, 353, 358, 358, 416, 416, 440, 440, 442, 442, 455, 455, 490, 490, 496, 496, 511, 511, 530, 530, 619, 619, 651, 651]}, "(0, 0, ζ)": {"ζ = 0": [0, 0, 0, 90, 105, 110, 111, 115, 141, 142, 157, 164, 169, 170, 176, 188, 192, 203, 214, 232, 242, 252, 256, 273, 274, 284, 301, 305, 308, 310, 318, 319, 322, 324, 333, 339, 351, 352, 353, 358, 410, 420, 424, 425, 446, 449, 451, 462, 495, 499, 505, 510, 511, 518, 522, 530, 600, 609, 629, 659], "ζ = 1/4*": [49, 53, 89, 91, 97, 104, 111, 117, 129, 131, 131, 152, 172, 184, 187, 189, 201, 214, 218, 225, 242, 254, 267, 271, 275, 283, 283, 292, 302, 303, 314, 314, 320, 340, 341, 346, 351, 353, 357, 367, 402, 413, 426, 430, 433, 435, 444, 481, 488, 495, 507, 512, 515, 519, 525, 527, 618, 623, 631, 659], "ζ = 1/2": [81, 81, 88, 88, 91, 91, 116, 116, 117, 117, 140, 140, 178, 178, 210, 210, 211, 211, 230, 230, 249, 249, 257, 257, 263, 263, 285, 285, 297, 297, 316, 316, 325, 325, 347, 347, 351, 351, 397, 397, 398, 398, 399, 399, 448, 448, 460, 460, 475, 475, 518, 518, 520, 520, 528, 528, 630, 630, 649, 649]}}, "density_of_states": {"bin_width_cm-1": 40, "percent_of_modes": [0, 3, 12, 5, 5, 9, 10, 9, 9, 6, 6, 6, 10, 3, 0, 4, 2]}, "mean_frequency_cm-1": 319, "mean_frequency_by_element_cm-1": {"Nd": 135, "Fe": 258, "O": 401}, "debye_temperature_of_the_mean_frequency_K": 612, "widest_gap_cm-1": 54, "branch_groups": [{"branches": 56, "range_cm-1": [0, 543], "kinetic_energy_percent": {"O": 58, "Nd": 21, "Fe": 21}}, {"branches": 4, "range_cm-1": [597, 659], "kinetic_energy_percent": {"O": 95}}], "zero_point_energy_meV_per_atom": 59.4, "vibrational_free_energy_meV_per_atom": {"50 K": 59, "100 K": 58, "200 K": 48, "298 K": 31, "600 K": -61, "1000 K": -238}, "vibrational_entropy_J_per_K_mol_atoms": {"50 K": 1.3, "100 K": 5.0, "200 K": 13.4, "298 K": 20.7, "600 K": 36.2, "1000 K": 48.5}, "isochoric_heat_capacity_J_per_K_mol_atoms": {"50 K": 3.0, "100 K": 8.3, "200 K": 16.3, "298 K": 20.1, "600 K": 23.5, "1000 K": 24.4}, "isochoric_specific_heat_at_298_K_J_per_g_K": 0.404, "mean_on_site_force_constant_N_per_m": {"Nd": 203, "Fe": 250, "O": 168}, "rms_displacement_along_one_axis_at_298_K_Å": {"Nd": 0.069, "Fe": 0.062, "O": 0.077}, "rms_displacement_along_one_axis_at_0_K_Å": {"Nd": 0.032, "Fe": 0.037, "O": 0.056}, "rms_displacement_by_axis_at_298_K_Å": {"Nd": {"a": 0.069, "b": 0.067, "c": 0.07}, "Fe": {"a": 0.063, "b": 0.061, "c": 0.062}, "O": {"a": 0.078, "b": 0.077, "c": 0.077}}}, "measured": ["The measured standard entropy is 24.78 J/(K·mol of atoms), at 298 K, from a galvanic cell and calorimetry (Parida et al., Journal of Solid State Chemistry, 2002).", "A measured entropy includes any share of the spins and of the conduction electrons, and what expansion adds, which a value at a fixed volume leaves out.", "Measured: highest zone-centre phonon 647.5 cm⁻¹ (single crystal, 300 K, polarized Raman).", "Measured: standard entropy 123.9 J/(mol K), or 24.78 J/(K·mol of atoms) (298.15 K).", "Measured: standard entropy 123.9 J/(mol K) (298.15 K)."], "ground_state": {"method": "r²SCAN+U", "program": "our DFT code", "energy_above_hull_meV_per_atom": 0, "magnetic_order_without_4f_moments": "antiferromagnetic"}, "notes_on_the_results": {"notes": ["The optical frequencies at Γ are without the shift of the longitudinal modes, which takes none above the highest.", "The zone's boundary is listed only where a wave doubles the cell. The softest mode there has 82% of its kinetic energy on Nd and 10% on O.", "The forces are those of its calculated antiferromagnetic order at 0 K."]}, "run_times": {"this_property": ["Our DFT code, r²SCAN+U single point, 81 runs (spin-polarised): from 16 s (20 atoms, 64 k-points) to 60 s (40 atoms, 32 k-points) on 16 vCPUs, summing to 55 min.", "Our DFT code, PBEsol+U single point, 2 runs (20 atoms, spin-polarised): 25 s (36 k-points) and 66 s (180 k-points) on 4 vCPUs (Intel Xeon).", "Our DFT code, PBEsol+U relaxation (20 atoms, 36 k-points, spin-polarised, 7 steps): 56 s on 4 vCPUs (AMD EPYC 9R45).", "Our DFT code, PBEsol+U single point with band energies, 2 runs (20 atoms, 180 k-points, spin-polarised): 1.7 min (bands at 20 k-points) and 3.1 min (bands at 102 k-points) on 4 vCPUs (Intel Xeon).", "Our DFT code, PBEsol+U DFPT permittivity and Born charges with their ground state (20 atoms, 72 k-points, 288-point k-mesh for the field's response in a reduced basis, spin-polarised): 4.7 min on 16 vCPUs (AMD EPYC).", "phonopy, phonon spectrum and thermal properties from given force constants (20 atoms): 4 s on 4 vCPUs (AMD EPYC).", "phonopy, phonon density of states from given force constants (20 atoms): 2 s on 4 vCPUs (AMD EPYC).", "phonopy, phonon dispersion from given force constants (20 atoms): 2 s on 4 vCPUs (AMD EPYC).", "Together these used 17 vCPU-hours."]}}